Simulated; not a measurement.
{"formula": "Zr6IrSn2", "space_group": "P-62m", "property": "relaxed structure and formation energy", "method": {"name": "r²SCAN", "program": "dft", "known_error": "On alloys and other crystals with few anions or none in our tests, it missed measured formation enthalpies by 0.05 eV per atom and volumes by 1.5% on average. Its competing phases and elements may have used any of our builds. Put on one zero, their energies agreed within 0.13 meV per atom in nine of ten, but about one magnetic run in fifty ended in another state."}, "notes": ["A learned potential took the relaxation's first steps, and DFT finished it. No distortion of lower symmetry was looked for, except any that an order of spins or orbitals brings, so the crystal may be unstable against one.", "The values with spin–orbit coupling rest on a further run, with no atom moved. All the others leave it out.", "The hull is built from a list of measured and predicted phases of these elements, in the same method. Most of those were relaxed by a learned potential and then loosely by DFT, which in a few left the potential's cell as it was.", "In our tests the cohesive energies of 22 transition metals missed by 0.4 eV per atom on average, and a compound carries its elements' errors in proportion.", "The states at the Fermi level are averaged over about 0.1 eV.", "A label such as Zr1 counts that element's sites, in the structure's order.", "The formation energy is relative to ω-Zr (lower in r²SCAN than its usual form), fcc Ir and grey Sn.", "Our list of phases has no other structure of this formula, so none was compared.", "r²SCAN puts grey tin, the reference for Sn, about 0.1 eV per atom too far below white tin, the metal (against the real difference in Mehl et al., arXiv:2010.07168). So a metal's formation energy can be about 0.1 eV too high for each Sn atom, as our fit to measured intermetallics also finds, with a wide scatter. That changes its energy above the hull only where elemental Sn is a competing phase."], "structure": {"cell": {"a": 8.024, "c": 3.556}, "sites": [["Zr", "3f", 0.3989, 0, 0], ["Zr", "3g", 0.7496, 0, 0.5], ["Ir", "1a", 0, 0, 0], ["Sn", "2d", "1/3", "2/3", 0.5]], "relaxed_in": "r²SCAN", "before_relaxation": {"source": "a calculated one from the Alexandria database", "space_group": "P-62m", "cell": {"a": 8.042, "c": 3.56}, "sites": [["Zr", "3f", 0.3978, 0, 0], ["Zr", "3g", 0.7477, 0, 0.5], ["Ir", "1a", 0, 0, 0], ["Sn", "2d", "1/3", "2/3", 0.5]]}}, "values": {"formation_energy_eV_per_atom": -0.626, "energy_above_hull_meV_per_atom": 4, "cohesive_energy_eV_per_atom": 5.94, "band_gap_eV": 0.0, "states_at_fermi_level_per_eV_per_atom": 0.93, "unenhanced_sommerfeld_coefficient_mJ_per_K2_per_mol_of_atoms": 2.18, "density_g_per_cm3": 8.18, "volume_Å3_per_atom": 22.03, "magnetic_order": "none", "formation_energy_with_spin_orbit_eV_per_atom": -0.629, "band_gap_with_spin_orbit_eV": 0.0, "states_at_fermi_level_with_spin_orbit_per_eV_per_atom": 0.92, "dimensions_of_bonding": 3, "is_polar": false, "nearest_neighbours_Å": {"Zr–Ir": 2.68, "Zr–Sn": 3.03}, "neighbours": {"Zr1": "4 Sn at 3.03 Å, 1 Ir at 3.20 Å and 8 Zr (4 at 3.32, 2 at 3.33 and 2 at 3.56 Å)", "Zr2": "2 Ir at 2.68 Å (83° apart), 2 Sn at 3.06 Å and 10 Zr at 3.32 to 3.56 Å", "Ir": "9 Zr (6 at 2.68 and 3 at 3.20 Å)", "Sn": "9 Zr (6 at 3.03 and 3 at 3.06 Å) and 2 Sn at 3.56 Å"}, "shortest_distances_of_other_pairs_Å": {"Ir–Ir": 3.56}, "lowest_mixture_of_other_formulas": [{"formula": "Zr5Sn3", "space_group": "P6_3/mcm", "share_of_atoms": 0.593, "formation_energy_eV_per_atom": -0.633, "structure_is_from": "the Materials Project"}, {"formula": "Zr2Ir", "space_group": "Pnma", "share_of_atoms": 0.333, "formation_energy_eV_per_atom": -0.765, "structure_is_from": "Alexandria"}, {"formula": "Zr", "share_of_atoms": 0.074}], "energy_above_that_mixture_meV_per_atom": 4}, "notes_on_the_results": {"notes": ["The relaxed crystal is itself among the listed phases, one built by analogy with a form of Zr₆CoSn₂.", "No lower state came from starting with parallel or opposed spins."]}, "run_times": {"relaxation_and_ground_state": ["The learned potential PET-MAD, first guess at the structure, which DFT may not use (9 atoms): 15 s on 4 vCPUs (AMD EPYC).", "r²SCAN single point, 15 runs (9 atoms): from 11 s (250 k-points, light settings) to 45 s (250 k-points, spin-polarised, light settings) on 4 vCPUs (AMD EPYC), summing to 6.4 min.", "r²SCAN single point, 3 runs (18 atoms, spin-polarised, light settings): from 20 s (5×5×5 k-mesh) to 23 s (180 k-points) on 16 vCPUs (AMD EPYC), summing to 64 s.", "r²SCAN relaxation (9 atoms, 275 k-points, 5 steps): 26 s on 4 vCPUs (AMD EPYC).", "r²SCAN single point with band energies (9 atoms, 275 k-points, bands at 118 k-points): 12 s on 16 vCPUs (AMD EPYC).", "r²SCAN single point with density of states (9 atoms, 128 k-points, 1,024-point k-mesh for the density of states): 18 s on 4 vCPUs (AMD EPYC).", "r²SCAN+SOC single point with density of states (9 atoms, 128 k-points, 1,024-point k-mesh for the density of states): 25 s on 16 vCPUs (AMD EPYC).", "Together these used 56 vCPU-minutes."]}}